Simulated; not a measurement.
{"property": "formation energy and charge levels of a defect in a 2D semiconductor or insulator", "host": "monolayer MoTe₂ (2H)", "formula": "MoTe2", "defect": "Ru on a site of Mo", "symbol": "Ru_Mo", "series": ["Atoms on a site of Mo, in monolayer MoTe₂, with what is put in changing", "Monolayers with Ru on the site of a cation, with the host changing"], "method": "Plane-wave PAW DFT in our DFT code, on a free-standing monolayer that repeats only in its plane, with no symmetry and no vibrations. r²SCAN+rVV10 made 70 rough relaxations in a cell of 36 sites at one k-point, from different sites, remade bonds, random moves and net spins, and from the lowest neutral shapes among 120 relaxations in the learned potential PET-MAD and in another. r²SCAN+rVV10 relaxed the lowest few at each charge in the main cell of 108 sites at Γ, and HSE06, which has no dispersion here, relaxed the lowest few of those, and each charge's shape at the next. r²SCAN+rVV10 also tried HSE06's lowest. rev-vdW-DF2 relaxed only r²SCAN+rVV10's lowest, or failing that HSE06's. Each of these three functionals has its own lattice, which is held. Forces were brought under 0.025 eV/Å. The charges from −2 to +2 were tried. The screened hybrid is a single point on HSE06's structure. It is r²SCAN with a share of exact exchange that follows the sheet's calculated screening, from 5% at short range to 100% at long range. Spin–orbit coupling is only in the values that name it, which are single points with any moment along the normal. Each listed charge's lowest state in the main cell was tested by our DFT code's search for lower electronic states. A charged cell is corrected to a lone defect by our own form of the dielectric-slab correction (after Komsa and others, Phys. Rev. X 4, 031044), with r²SCAN+rVV10's static polarisabilities and the far atoms' potentials.", "lab_check_and_known_error": "This kind missed its lab check for levels, sites and ionisation energies, and passed it for the type of doping. The levels were measured by tunnelling in Mo and W dichalcogenides on substrates, while these sheets are free, and are themselves uncertain by 0.1 to 0.35 eV. With spin–orbit shifts added, HSE06's one-electron levels missed 21 measured depths by 0.30 eV on average (14% of the gap, against a mark of 10%), mostly by being shallower, and ordered 87% of clearly different pairs rightly. Its charge transition levels missed 12 by 0.29 eV (15%), the screened hybrid's by 0.27 (14%), and both ordered only 55% rightly. HSE06 had the measured type of doping in 24 of 26 cases, and the site, shape or spin in 10 of 14, some of them measured on thicker crystals, and two hosts' ionisation energies missed by 3% on average. Before doubtful measurements were set aside those were 25 of 29, 10 of 15 and, for three hosts, 6%. No formation energy was checked against a measurement. In r²SCAN+rVV10, and mostly in Mo and W dichalcogenides, a cell about twice as large moved formation energies and levels by 0.02 eV on average (under 1% of the mean energy or gap), though a shallow carrier's can move by 0.2. In that functional VASP repeated 49 formation energies to 0.02 eV on average (0.7% of their mean size), and 99 levels to under 0.01 eV (0.3% of the gap). In 59 cases from across this kind, a search with three times the starts found an HSE06 state that was over 0.1 eV lower (4% of a typical gap) at 10 of 195 charges, by up to 0.85 eV, though at none in a Mo or W dichalcogenide.", "definitions": "A defect counts as named while its guests stay near their sites and no other atom leaves its own by most of a bond. Other defects of the same atoms, such as swaps, weren't searched in full. Charge transition levels are thermodynamic, between the lowest shapes and spins found at each charge, and include the weakly screened energy of charging a sheet in vacuum. Of the band gaps, only the screened hybrid's and G₀W₀'s have that energy too, so a level just beyond another method's edge (a negative depth) can be inside a free sheet's gap. The screened hybrid's depths can be a few tenths of an eV too large, as its gap is mostly wider than G₀W₀'s and lacks spin–orbit coupling. A substrate or a dielectric would narrow the gap, and make donors and acceptors shallower. A carrier spreads over the cell if its mean weight on the outer half of the atoms is over 60% of that on all. A charge that is only such a carrier isn't counted, and a method that doesn't hold a charge has no value for its levels. A defect that is positive at mid-gap acts as a donor, and one that is negative as an acceptor, while a neutral one may still be a deep trap. There two charges are given where a level lies within 0.1 eV, and a neutral defect's spread carrier counts as given up. The screening length is 2π times the in-plane polarisability. One-electron levels are Kohn–Sham eigenvalues above that method's valence band, aligned by the far atoms with no charge correction. They're among the ten bands on either side of the last filled one, less those that spread over the cell. Without spin or spin–orbit coupling each holds two electrons. HSE06's solid reservoirs have r²SCAN+rVV10's cells, which are scaled to its own minimum unless they hold layers, chains or molecules. In a limit that is rich in one of the host's elements, the monolayer sets the other's, and no further compound is considered. A method in which the monolayer is unstable against its elements has no such limits. Heights count from the bent sheet, and nearest atoms are in Å from the defect's middle, with z along the normal. Moments are Hirshfeld's. A small v is a vacancy.", "notes": ["HSE06 suits metals poorly, so its formation energies that rest on metallic Ru are less sure, though the levels don't rest on that. In HSE06, r²SCAN+rVV10 and rev-vdW-DF2 that metal has a cohesion of about 5.3, 6.7 and 7.2 eV an atom.", "Ru_Mo(-1) has opposed moments in HSE06, which favours them, so it may be a broken-symmetry stand-in for the true spin state. Its largest moment is 0.9 μB there, and 0.7 in r²SCAN+rVV10.", "In HSE06 the level to the charge -2 lies well inside the conduction band, and isn't listed.", "In the screened hybrid the charge +2 is stable over less than 0.15 eV, which is within the method's error."], "host_values": {"lattice_constants_Å": {"HSE06": [3.512], "r²SCAN+rVV10": [3.54], "rev-vdW-DF2": [3.538]}, "bonds_in_HSE06_Å": {"Mo–Te": [2.7]}, "band_gap_eV": {"HSE06": 1.57, "screened hybrid": 1.9, "r²SCAN+rVV10": 1.17, "rev-vdW-DF2": 1.11, "r²SCAN+rVV10 with spin–orbit coupling": 1.04, "G₀W₀ from r²SCAN, on HSE06's structure": 1.67}, "valence_band_from_the_vacuum_eV": {"HSE06": -5.22, "screened hybrid": -5.4, "r²SCAN+rVV10": -5.08, "rev-vdW-DF2": -5.08, "r²SCAN+rVV10 with spin–orbit coupling": -4.95}, "static_screening_length_in_r²SCAN+rVV10_Å": 67.6, "carriers_trapped_by_the_perfect_sheet": {"about": "In the same cells and methods, the sheet with no defect was searched for a pair of holes or of electrons that traps itself, from joined atoms and broken bonds, and in HSE06 for a single carrier, from a few distortions. A positive depth means that they are lower trapped than in the band, and a negative one that the state is metastable. No barrier to trapping was calculated, and none of this was checked against a measurement.", "states": [{"carriers": "an electron", "structure_in_HSE06": "No bond is made or broken. The largest moment is 0.78 μB, on Mo.", "transition": "(0/-1)", "below_the_conduction_band_eV": {"HSE06": -0.06, "screened hybrid": 0.02}}, {"carriers": "two electrons", "structure_in_HSE06": "No bond is made or broken. The largest moment is 0.80 μB, on Mo.", "transition": "(0/-2)", "below_the_conduction_band_eV": {"HSE06": -0.33, "screened hybrid": -0.24}}]}, "formation_energy_eV_per_formula_unit": {"HSE06": -1.0, "r²SCAN+rVV10": -0.66, "rev-vdW-DF2": -0.53}}, "formation_energy_when_neutral_eV": {"from hcp Ru and bcc Mo": {"HSE06": 0.87, "r²SCAN+rVV10": 1.16, "rev-vdW-DF2": 1.15}, "on the two limits": "They are lower bounds, since a guest's own compounds with the host's elements may form first, which can raise them by several eV.", "Mo-rich, with Ru from hcp Ru": {"HSE06": 0.87, "r²SCAN+rVV10": 1.16, "rev-vdW-DF2": 1.15}, "Te-rich, with Ru from hcp Ru": {"HSE06": -0.13, "r²SCAN+rVV10": 0.49, "rev-vdW-DF2": 0.62}}, "charge_with_the_Fermi_level_at_mid_gap": {"HSE06": "0", "screened hybrid": "0", "r²SCAN+rVV10": "0", "rev-vdW-DF2": "0"}, "charges_stable_within_the_gap": {"HSE06": [1, 0, -1], "screened hybrid": [2, 1, 0, -1]}, "charge_transition_levels": [{"transition": "(+2/+1)", "from_the_vacuum_eV": {"HSE06": -5.44, "screened hybrid": -5.35, "r²SCAN+rVV10": -5.39, "rev-vdW-DF2": -5.35, "r²SCAN+rVV10 with spin–orbit coupling": -5.36}, "above_the_valence_band_eV": {"HSE06": -0.22, "screened hybrid": 0.05, "r²SCAN+rVV10": -0.31, "rev-vdW-DF2": -0.27, "r²SCAN+rVV10 with spin–orbit coupling": -0.42}, "below_the_conduction_band_eV": {"HSE06": 1.79, "screened hybrid": 1.86, "r²SCAN+rVV10": 1.49, "rev-vdW-DF2": 1.37, "r²SCAN+rVV10 with spin–orbit coupling": 1.45}}, {"transition": "(+1/0)", "from_the_vacuum_eV": {"HSE06": -4.71, "screened hybrid": -4.65, "r²SCAN+rVV10": -4.71, "rev-vdW-DF2": -4.79, "r²SCAN+rVV10 with spin–orbit coupling": -4.68}, "above_the_valence_band_eV": {"HSE06": 0.5, "screened hybrid": 0.75, "r²SCAN+rVV10": 0.37, "rev-vdW-DF2": 0.29, "r²SCAN+rVV10 with spin–orbit coupling": 0.26}, "below_the_conduction_band_eV": {"HSE06": 1.07, "screened hybrid": 1.15, "r²SCAN+rVV10": 0.8, "rev-vdW-DF2": 0.82, "r²SCAN+rVV10 with spin–orbit coupling": 0.78}}, {"transition": "(0/-1)", "from_the_vacuum_eV": {"HSE06": -4.06, "screened hybrid": -3.97, "r²SCAN+rVV10": -4.0, "rev-vdW-DF2": -3.94, "r²SCAN+rVV10 with spin–orbit coupling": -3.98}, "above_the_valence_band_eV": {"HSE06": 1.16, "screened hybrid": 1.43, "r²SCAN+rVV10": 1.08, "rev-vdW-DF2": 1.14, "r²SCAN+rVV10 with spin–orbit coupling": 0.97}, "below_the_conduction_band_eV": {"HSE06": 0.41, "screened hybrid": 0.47, "r²SCAN+rVV10": 0.09, "rev-vdW-DF2": -0.03, "r²SCAN+rVV10 with spin–orbit coupling": 0.07}}], "agreement_of_the_methods": "HSE06, r²SCAN+rVV10 and rev-vdW-DF2 agree on the sign of the formation energy from the elements, and span 0.29 eV, or 25% of the largest. HSE06, screened hybrid, r²SCAN+rVV10 and rev-vdW-DF2 agree on its charge at mid-gap. From the vacuum, the 4 functionals' (+2/+1) levels span 0.09 eV, or 6% of HSE06's gap. From the vacuum, the 4 functionals' (+1/0) levels span 0.14 eV, or 9% of HSE06's gap. From the vacuum, the 4 functionals' (0/-1) levels span 0.12 eV, or 8% of HSE06's gap.", "states": [{"charge": 2, "method": "HSE06", "net_spin_μB": 0, "structure": "One Ru lies on a site of Mo, with 6 Te at 2.66 Å and 6 Mo at 3.51 Å.", "Bader_charges_e": ["Ru -0.22"], "one_electron_levels_in_the_gap_eV": {"HSE06": ["0.93: empty, 59% on Mo, 24% on Te, 17% on Ru", "1.20 (×2): empty, 45% on Mo, 36% on Te, 19% on Ru"], "r²SCAN+rVV10 with spin–orbit coupling": ["0.46 (×2): empty", "0.70 (×4): empty"]}, "charge_correction_eV": 2.56, "nearest_atoms": ["Ru 0.00 0.00 0.00", "Te 0.00 2.00 -1.75", "Te 1.73 -1.00 -1.75", "Te 0.00 2.00 1.75", "Te -1.73 -1.00 -1.75", "Te 1.73 -1.00 1.75", "Te -1.73 -1.00 1.75", "Mo 3.51 0.02 0.00", "Mo -1.74 -3.04 0.00", "Mo -3.51 0.02 0.00", "Mo 1.74 -3.04 0.00", "Mo -1.77 3.03 0.00", "Mo 1.77 3.03 0.00"]}, {"charge": 1, "method": "HSE06", "net_spin_μB": 1, "structure": "One Ru lies 0.23 Å sideways from a site of Mo, with 6 Te at 2.59 (×2) and 2.68 (×4) Å and 4 Mo at 3.31 (×2) and 3.52 (×2) Å.", "largest_moments_μB": ["Mo 0.50", "Mo 0.50", "Ru 0.16", "Mo 0.14", "Mo -0.13", "Mo -0.13", "Mo -0.07"], "Bader_charges_e": ["Ru -0.19"], "one_electron_levels_in_the_gap_eV": {"HSE06": ["0.06: up, filled, 61% on Mo, 30% on Te, 9% on Ru", "1.25: up, empty, 52% on Mo, 30% on Te, 18% on Ru", "1.36: up, empty, 62% on Mo, 30% on Te, 8% on Ru", "1.16: down, empty, 65% on Mo, 24% on Te, 11% on Ru", "1.28: down, empty, 49% on Mo, 32% on Te, 19% on Ru"], "r²SCAN+rVV10 with spin–orbit coupling": ["0.10: filled", "0.67: empty", "0.75: empty", "0.79: empty", "0.88: empty", "0.99: empty"]}, "charge_correction_eV": 0.65, "nearest_atoms": ["Ru 0.00 0.00 0.00", "Te 0.24 2.07 1.68", "Te 1.91 -0.83 1.68", "Te 0.24 2.07 -1.69", "Te 1.91 -0.83 -1.69", "Te -1.61 -0.93 -1.81", "Te -1.61 -0.93 1.81", "Mo -1.58 -2.92 0.00", "Mo -3.31 0.09 0.00", "Mo -1.58 3.14 0.00", "Mo 1.93 -2.94 0.00", "Mo 3.81 0.17 0.00", "Mo 2.06 3.22 0.00"]}, {"charge": 0, "method": "HSE06", "net_spin_μB": 0, "structure": "One Ru lies 0.35 Å sideways from a site of Mo, with 6 Te at 2.57 (×2) and 2.69 (×4) Å and 4 Mo at 3.22 (×2) and 3.52 (×2) Å.", "Bader_charges_e": ["Ru -0.18"], "one_electron_levels_in_the_gap_eV": {"HSE06": ["0.37: filled, 66% on Mo, 28% on Te, 7% on Ru", "1.36: empty, 55% on Mo, 28% on Te, 18% on Ru"], "r²SCAN+rVV10 with spin–orbit coupling": ["0.34 (×2): filled", "0.85 (×2): empty"]}, "nearest_atoms": ["Ru 0.00 0.00 -0.01", "Te 2.01 -0.71 1.64", "Te 0.39 2.09 1.64", "Te 2.01 -0.71 -1.65", "Te 0.39 2.09 -1.65", "Te -1.55 -0.90 -1.85", "Te -1.55 -0.90 1.84", "Mo -3.22 0.13 0.00", "Mo -1.50 -2.85 0.00", "Mo -1.46 3.20 0.00", "Mo 2.04 -2.87 -0.01", "Mo 3.96 0.30 -0.01", "Mo 2.24 3.28 0.00"], "next_states_found": [{"higher_by_eV": {"HSE06": 0.13}, "net_spin_μB": 2, "structure": "One Ru lies 0.24 Å sideways from a site of Mo, with 6 Te at 2.61 (×2), 2.65 (×2) and 2.69 (×2) Å and 3 Mo at 3.28, 3.42 and 3.45 Å."}, {"higher_by_eV": {"HSE06": 0.14}, "net_spin_μB": 0, "structure": "One Ru lies 0.24 Å sideways from a site of Mo, with 6 Te at 2.61 (×2), 2.65 (×2) and 2.69 (×2) Å and 3 Mo at 3.28, 3.41 and 3.46 Å. Its moments are opposed (a broken-symmetry state), so this isn't a true gap between multiplets."}]}, {"charge": -1, "method": "HSE06", "net_spin_μB": 1, "structure": "One Ru lies 0.36 Å sideways from a site of Mo, with 6 Te at 2.58 (×2), 2.67 (×2) and 2.71 (×2) Å and 3 Mo at 3.19, 3.28 and 3.49 Å.", "largest_moments_μB": ["Mo 0.87", "Mo -0.80", "Mo 0.75", "Ru 0.24", "Mo -0.12", "Mo -0.07", "Mo -0.06"], "Bader_charges_e": ["Ru -0.16"], "one_electron_levels_in_the_gap_eV": {"HSE06": ["0.30: up, filled, 62% on Mo, 30% on Te, 7% on Ru", "0.47: up, filled, 54% on Mo, 32% on Te, 14% on Ru", "0.31: down, filled, 60% on Mo, 31% on Te, 9% on Ru", "1.55: down, empty, 66% on Mo, 24% on Te, 10% on Ru"], "r²SCAN+rVV10 with spin–orbit coupling": ["0.37 (×2): filled", "0.50: filled"]}, "charge_correction_eV": 0.64, "nearest_atoms": ["Ru 0.00 0.00 0.00", "Te 0.27 2.16 1.61", "Te 0.27 2.16 -1.61", "Te 1.97 -0.70 1.65", "Te 1.97 -0.70 -1.66", "Te -1.58 -0.85 1.84", "Te -1.59 -0.85 -1.85", "Mo -1.50 -2.81 0.00", "Mo -3.28 0.12 0.00", "Mo 2.02 -2.85 0.00", "Mo -1.52 3.46 0.00", "Mo 2.09 3.43 0.00", "Mo 3.95 0.24 0.00"], "next_states_found": [{"higher_by_eV": {"HSE06": 0.06}, "net_spin_μB": 3, "structure": "One Ru lies 0.30 Å sideways from a site of Mo, with 6 Te at 2.59 (×2), 2.67 (×2) and 2.70 (×2) Å and 3 Mo at 3.23, 3.32 and 3.51 Å."}, {"higher_by_eV": {"HSE06": 0.09}, "net_spin_μB": 1, "structure": "One Ru lies 0.31 Å sideways from a site of Mo, with 6 Te at 2.58 (×2), 2.66 (×2) and 2.70 (×2) Å and 3 Mo at 3.22, 3.33 and 3.48 Å. Its moments are opposed (a broken-symmetry state), so this isn't a true gap between multiplets."}]}], "run_times": ["r²SCAN+rVV10 single point in our DFT code (36 atoms): 14 s on 4 vCPUs (AMD EPYC).", "r²SCAN+rVV10 rough relaxations of the search, up to eight in turn, in our DFT code, 15 runs (36 atoms): 59 to 1,517 s each on 4 vCPUs (AMD EPYC).", "relaxations with a learned potential, and not DFT (36 atoms): 5 s on one shared H100.", "relaxations with the learned potential PET-MAD, and not DFT (36 atoms): 53 s on 16 vCPUs (Intel Xeon).", "r²SCAN+rVV10 single point in our DFT code, 7 runs (108 atoms): 43 to 202 s each on 16 vCPUs (AMD EPYC).", "r²SCAN+rVV10 relaxation in our DFT code, 14 runs (108 atoms): 81 to 449 s each on 16 vCPUs (AMD EPYC, Intel Xeon).", "HSE06 single point in our DFT code (108 atoms): 14 s on one H100.", "HSE06 relaxation in our DFT code, 18 runs (108 atoms): 13 to 42 s each on one H200.", "HSE06 relaxation in our DFT code, 2 runs (108 atoms): 22 to 32 s each on one H100.", "HSE06 search for a lower electronic state in our DFT code, 5 runs (108 atoms): 49 to 116 s each on one H200.", "r²SCAN+rVV10 search for a lower electronic state in our DFT code, 5 runs (108 atoms): 432 to 1,581 s each on 16 vCPUs (AMD EPYC).", "screened hybrid single point in our DFT code (108 atoms): 31 s on one H200.", "screened hybrid single point with a search for a lower electronic state in our DFT code, 4 runs (108 atoms): 47 to 142 s each on one H200.", "rev-vdW-DF2 single point in our DFT code (108 atoms): 26 s on 16 vCPUs (AMD EPYC).", "rev-vdW-DF2 relaxation with a search for a lower electronic state in our DFT code, 5 runs (108 atoms): 57 to 282 s each on 16 vCPUs (AMD EPYC).", "r²SCAN+rVV10 spin–orbit single point in our DFT code (108 atoms): 15 s on one H200.", "r²SCAN+rVV10 spin–orbit single point with a search for a lower electronic state in our DFT code, 5 runs (108 atoms): 24 to 74 s each on one H200.", "HSE06 search for a lower electronic state in our DFT code (108 atoms): 200 s on one H100.", "screened hybrid single point with a search for a lower electronic state in our DFT code (108 atoms): 172 s on one H100."]}